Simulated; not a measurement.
{"title": "A matched pair for the selective deposition of Mo: MoO₂Cl₂, with BuPO₃H₂ as the inhibitor, on Ru(0001) and on HfO₂", "precursor": "MoO₂Cl₂ [dichlorodioxomolybdenum]", "inhibitor": "BuPO₃H₂ [butylphosphonic acid]", "co-reactant": "H₂ [hydrogen]", "series": ["Selective deposition: MoO₂Cl₂ [dichlorodioxomolybdenum], after BuPO₃H₂ [butylphosphonic acid], on two surfaces. The first is each member in turn, and the second is amorphous HfO₂ with 6.7 OH per nm²", "Selective deposition: each precursor, after BuPO₃H₂ [butylphosphonic acid], on two surfaces. The first is bare Ru(0001), and the second is amorphous HfO₂ with 6.7 OH per nm²", "Selective deposition: MoO₂Cl₂ [dichlorodioxomolybdenum], after each inhibitor, on two surfaces. The first is bare Ru(0001), and the second is amorphous HfO₂ with 6.7 OH per nm²"], "method": "Plane-wave PAW DFT, on periodic slabs. Learned potentials quenched any glass and proposed the poses and paths, and r²SCAN+rVV10 refined the lowest, so it gives the structures, bond lengths and charges. The other functionals' energies are single points on those structures, with hybrids only where the slab has a gap. A lower pose or path may exist, and only a few sorts of first reaction were searched. On a layer those were up to three sorts at what is left of the surface, and one attack on the inhibitor.", "known_errors": "Such calculations failed our test of whether they predict a measured selectivity. A kinetic rule, which we fixed beforehand, turned their energies into a call of growth on one surface, on the other, or with no selectivity. It was right for 22 of 50 published cases (44%), where always saying “no selectivity” is right for 25. Of the 25 selective cases it got 6 and had 3 backwards, and it called 9 of the other 25 selective. Where all the functionals agreed it was right for 19 of 38. On 24 further cases it got 11, as does that same guess. This tests the slabs, the energies and that rule together, and says nothing of any one energy's accuracy. The simpler comparisons of rates that are given here weren't tested themselves, and neither they nor the methods' agreement should be read as a forecast of whether or where a film grows. Each surface is one small, ideal patch, which is taken to stay as it is. A rate is that of the most reactive site that was found, however scarce, so a face with few such sites can seem as reactive as one with many. Steps, grain boundaries, dirt, later reactions, the precursor's decomposition in the gas and the growth of nuclei are left out, so a ratio of first steps' rates isn't a film's selectivity. This method's transition states missed our check against measurements: r²SCAN+rVV10 put 18 of 19, mostly of small molecules on silicon and metals, lower against the gas than experiments do, and was off by 0.38 eV on average (76% of their mean size, or 3.7 decades in a rate at 250 °C), and rev-vdW-DF2 by 0.30 eV (59%). A second check judged r²SCAN+rVV10's mean errors by pass marks that we fixed beforehand. Its measurements are mostly of small molecules, and its desorptions mostly of weakly bound ones, near 200 K. The 55 free-energy barriers to desorption from metals were 22% off, mostly too high, which passes, but is no better than guessing one value for all (rev-vdW-DF2 was 30% off, mostly too low, and misses). Without Au and Ag r²SCAN+rVV10's error is 32%, which would miss. The 31 on bare oxides and graphite were 18% off, which passes (rev-vdW-DF2 was 29% off, and misses). The 20 prefactors of desorption were 1.5 decades off, mostly too high, which only just passes, but is no better than guessing one value for all. The 16 free-energy barriers to a first reaction on metals were 26% off, mostly too low, which misses (rev-vdW-DF2 was 26% off, mostly too low, and misses). The 14 free-energy barriers to a layer's decomposition on metals were 51% off, mostly too high, which misses, and is no better than guessing one value for all (rev-vdW-DF2 was 50% off, and misses). The worst was four times too high, in a perfect layer that left its fragments no free site, and 3 more layers gave no value. The 10 chances that a precursor reacts at a collision were 4.2 decades off, too high in 8, which misses, and is no better than guessing one value for all (rev-vdW-DF2 was 4.0 decades off, too high in 8, and misses). About half of those references are our estimates from the dose that saturates a face, whereas the calculation is for its best site. The 12 chances that H₂ or CH₄ reacts at a collision with a metal were 1.6 decades off, too high in 12, which passes (rev-vdW-DF2 was 1.0 decades off, too high in 10, and passes). The 43 full layers' densities were 27% off, which misses. On metals the outcome was right for 42 of 43 molecules that react on heating, and 18 of 27 that leave whole, which misses. Another 5 of its slowest cases hadn't ended. No rate was checked for a precursor of Mo, Ru or Hf, on a native oxide, or for any precursor on a layer.", "definitions": "Energies are electronic ones, in eV, with no zero-point term. A binding energy, a top and a reaction energy count from the surface and the molecule apart, and are negative where they lie lower. A reaction's top is its highest saddle, or what stands in for one, and its products may lie higher still. Its barrier is that top above the whole molecule's bound state, as it's given. No barrier was searched between that state and the gas or a path's start, so the desorption barrier is taken as the binding's size. A reaction's values are those of the site where its path was followed, and its product may lie lower at another. A table of the fastest reaction's rates takes each method's own fastest at each temperature. But on a layer each reaction's way in from the gas was followed too, and gives the top where it's the harder step. A layer's loss counts from the intact layer, with any co-reactant apart. It's that of one of the better-held molecules, so a weaker one may go sooner, and the last ones later. A method that has no value for it is given r²SCAN+rVV10's in the fates. Those and the uptakes are a freshly dosed layer's, before any co-reactant. A star marks what is bound to the surface, and ·H a molecule or ligand that has taken up a hydrogen.", "rates": {"about": "Rates are by transition-state theory, from each named method's energies on r²SCAN+rVV10's structures, with a value for each temperature. The spread is the range of the methods' logarithms. rev-vdW-DF2 and optB88-vdW are close kin, so their agreement shows little. Gases are ideal, with their translation, rigid rotation, symmetry number and spin. Calculated vibrations are r²SCAN+rVV10's harmonic ones, of the whole molecule and of the surface's light atoms that it engages. A small imaginary one counts as real, and any under 50 cm⁻¹ is raised to that. Vibrations from the clean face are r²SCAN+rVV10's harmonic ones for the same sort of state without the inhibitor, so they leave out any entropy that crowding takes. Estimated vibrations come from a rule of ours, which turns a gas's rigid motions into soft vibrations and is fitted to calculated ones, so their prefactors are only typical ones. On 919 calculated states, most of them outside that fit, it misses the free energy's thermal part by 12% on average (about 13-fold in a rate at 280 °C), and by far more with bulky ligands, so it's shifted to match a like calculated state where there is one. Every site is taken to cover 0.2 nm², to match the calculated one, to ignore its neighbours and to trap each molecule that strikes it while it's empty. Desorption follows from that by detailed balance. “At once” marks a constant over kT/h, about 10¹³ s⁻¹, where this theory fails and no spread is given. A reaction's rate is how fast an unreacted site is converted for good, if that were its only reaction. A product can fall back until its by-product leaves, or until a further step uses it up, which is assumed to take a second. Only the time that a site spends unreacted is counted, so a rate can exceed that step's. A reaction with no barrier, whose product lies below the bound molecule, is taken straight from the gas, with no wait as that molecule, so its rate is an upper limit. A layer's group that leaves as a molecule counts as lost only once it's in the gas. An H atom that splits off an arriving molecule on a metal is assumed not to return. The rate includes the wait for a molecule, so it can't exceed the collisions, and methods that all reach that limit may still differ on the barrier. Tunnelling, other conformers and a weakly bound molecule's free gliding are left out, so the spread isn't the whole error. These are single steps on an ideal face, and not rates of growth.", "celsius": [250, 400, 550], "pressures_Pa": {"precursor": 10, "inhibitor": 100, "co-reactant": 100}}, "surfaces": {"Ru(0001)": {"is": "bare Ru(0001)", "work_function_eV": {"r²SCAN+rVV10": 5.15}}, "HfO₂": {"is": "amorphous HfO₂ with 6.7 OH per nm²", "note": "This is one patch of 1.2 nm² of one glass, whose sites differ from each other and from other patches'.", "slab's_band_edges_from_the_vacuum_eV": {"r²SCAN+rVV10": {"highest_filled": -5.69, "lowest_empty": -1.4}, "HSE06-D3(BJ)": {"highest_filled": -6.39, "lowest_empty": -1.07}}}}, "precursor_on_the_clean_surfaces": {"Ru(0001)": {"cell": "1.01 nm², 64 atoms before the gas, 3×3 k-points and 540 eV", "doubts": ["Some of these results are doubtful; see the notes after them."], "whole_molecule": {"held_by": "3 bonds between its Mo and the face's Ru, 2 bonds between its O and the face's Ru and 4 bonds between its Cl and the face's Ru", "shortest_distances_Å": {"its Mo to the face's Ru": 2.47, "its O to the face's Ru": 2.05, "its Cl to the face's Ru": 2.52}, "its_most_stretched_bond": "Mo–Cl, by 22%", "bader_charge_of_the_bound_molecule_e": -1.21, "binding_energy_eV": {"r²SCAN+rVV10": -3.66, "rev-vdW-DF2": -3.06, "optB88-vdW": -2.98, "spread": "0.68 eV (19%)"}, "vibrations": "calculated", "desorption": {"log10_prefactor_per_second_at_400_C": 17.5, "log10_rate_constant_per_second": {"r²SCAN+rVV10": [-16.5, -8.9, -4.1], "rev-vdW-DF2": [-10.8, -4.5, -0.5], "optB88-vdW": [-10.0, -3.8, 0.0], "spread": [6.5, 5.1, 4.1]}}}, "fastest_reaction_by_r²SCAN+rVV10_at_400_C": {"equation": "MoO₂Cl₂ → MoO₂Cl* + Cl*", "doubts": ["Some of these results are doubtful; see the notes after them."], "sort": "scission of its Mo–Cl bond", "bader_charge_of_the_gas's_atoms_at_its_end_e": -0.96, "reaction_energy_eV": {"r²SCAN+rVV10": -4.22, "rev-vdW-DF2": -3.64, "optB88-vdW": -3.57, "spread": "0.65 eV (15%)"}, "vibrations": "calculated", "notes_on_the_results": {"doubts": ["No barrier was found on the path to its product, so its rate is an upper limit.", "Its reaction energy is that of a lower form of the product, to which no way was calculated."]}}, "other_reactions": [{"equation": "MoO₂Cl₂ → MoOCl* + O* + Cl*, in which further bonds part too", "doubts": ["Some of these results are doubtful; see the notes after them."], "r²SCAN+rVV10": {"reaction_energy_eV": -3.7}, "notes_on_the_results": {"doubts": ["At 400 °C its product mostly falls back.", "One of its bonds parts where no saddle was located, so its saddle is that of another stage.", "Its saddle is very loose, or another motion's.", "Bonds other than its own changed too, and the energies include that."]}}], "notes_on_the_results": {"doubts": ["The bound molecule has a bond far longer than in the gas (Mo–Cl, by 22%), so it's only loosely called whole."]}}, "HfO₂": {"cell": "1.19 nm², 105 atoms before the gas, 1×1 k-points and 540 eV", "doubts": ["Some of these results are doubtful; see the notes after them."], "whole_molecule": {"held_by": "2 bonds between its Mo and the face's O, 1 bond between its O and the face's Hf, 1 hydrogen bond between its Cl and the face's H and 1 hydrogen bond between its O and the face's H", "shortest_distances_Å": {"its Mo to the face's O": 2.07, "its O to the face's Hf": 2.21, "its Cl to the face's H": 2.14}, "its_most_stretched_bond": "Mo–Cl, by 9%", "bader_charge_of_the_bound_molecule_e": -0.22, "binding_energy_eV": {"r²SCAN+rVV10": -1.92, "rev-vdW-DF2": -1.5, "optB88-vdW": -1.7, "HSE06-D3(BJ)": -1.88, "ωB97M-V": -1.86, "spread": "0.42 eV (22%)"}, "vibrations": "calculated", "desorption": {"log10_prefactor_per_second_at_400_C": 18.1, "log10_rate_constant_per_second": {"r²SCAN+rVV10": [0.8, 4.7, 7.1], "rev-vdW-DF2": [4.8, 7.8, 9.7], "optB88-vdW": [3.0, 6.4], "HSE06-D3(BJ)": [1.3, 5.0, 7.4], "ωB97M-V": [1.4, 5.1, 7.5]}}}, "fastest_reaction_by_r²SCAN+rVV10_at_400_C": {"equation": "O–H* + MoO₂Cl₂ → O–MoO₂Cl* + HCl", "doubts": ["Some of these results are doubtful; see the notes after them."], "sort": "exchange of its Cl with the face's O–H", "lengths_at_its_top_Å": {"O–H, parting": 1.37, "H–Cl, forming": 1.44, "Mo–O, forming": 1.89}, "reaction_energy_with_the_by_product_in_the_gas_eV": {"r²SCAN+rVV10": -1.02, "rev-vdW-DF2": -0.77, "optB88-vdW": -0.89, "HSE06-D3(BJ)": -1.1, "ωB97M-V": -1.01, "spread": "0.33 eV (32%)"}, "the_same_with_the_product_settled_to_a_lower_form_which_the_rates_do_not_use_eV": {"r²SCAN+rVV10": -1.22, "rev-vdW-DF2": -0.93, "optB88-vdW": -1.05, "HSE06-D3(BJ)": -1.31, "ωB97M-V": -1.21, "spread": "0.38 eV (31%)"}, "desorption_barrier_of_the_by_product_eV": {"r²SCAN+rVV10": 0.36, "rev-vdW-DF2": 0.33, "optB88-vdW": 0.36, "HSE06-D3(BJ)": 0.38, "ωB97M-V": 0.28, "spread": "0.10 eV (28%)"}, "vibrations": "calculated", "log10_prefactor_per_second_at_400_C": 12.4, "notes_on_the_results": {"doubts": ["An approximate top stands in for its transition state, so its rate is rough.", "Its top is a saddle that a separate search of ours found, and wasn't converged again here."]}}, "other_reactions": [{"equation": "MoO₂Cl₂ → MoO₂Cl* + Cl*", "doubts": ["Some of these results are doubtful; see the notes after them."], "r²SCAN+rVV10": {"reaction_energy_eV": -1.87}, "notes_on_the_results": {"doubts": ["At 400 °C its product mostly falls back.", "One of its bonds parts where no saddle was located, so its saddle is that of another stage.", "Its saddle is very loose, or another motion's."]}}, {"equation": "O–H* + MoO₂Cl₂ → O–MoOCl₂(OH)*", "doubts": ["Some of these results are doubtful; see the notes after them."], "r²SCAN+rVV10": {"reaction_energy_eV": -1.96}, "notes_on_the_results": {"doubts": ["At 400 °C its product mostly falls back.", "Its reaction energy is that of a lower form of the product, to which no way was calculated."]}}], "notes_on_the_results": {"doubts": ["D3's coefficients for Mo switch near these structures, by a step of about 0.09 eV for each such atom, so HSE06-D3(BJ)'s values are less sure."]}}}, "inhibitor_on_the_clean_surfaces": {"Ru(0001)": {"cell": "1.01 nm², 64 atoms before the gas, 3×3 k-points and 540 eV", "whole_molecule": {"held_by": "1 bond between its O and the face's Ru", "shortest_distances_Å": {"its O to the face's Ru": 2.14}, "bader_charge_of_the_bound_molecule_e": -0.06, "binding_energy_eV": {"r²SCAN+rVV10": -1.78, "rev-vdW-DF2": -1.46, "optB88-vdW": -1.57, "spread": "0.32 eV (18%)"}, "vibrations": "calculated", "desorption": {"log10_prefactor_per_second_at_400_C": 18.6, "log10_rate_constant_per_second": {"r²SCAN+rVV10": [2.0, 5.7, 8.0], "rev-vdW-DF2": [5.1, 8.1, 10.0], "optB88-vdW": [4.0, 7.3, 9.3], "spread": [3.1, 2.4, 2.0]}}}, "fastest_reaction_by_r²SCAN+rVV10_at_400_C": {"equation": "BuPO₃H₂ → O₂P(OH)Bu* + H*, by O–H scission", "sort": "scission of its O–H bond", "lengths_at_its_top_Å": {"O–H, parting": 1.25}, "bader_charge_of_the_gas's_atoms_at_its_end_e": -0.94, "vibrations": "calculated", "log10_prefactor_per_second_at_400_C": 12.7}, "other_reactions": [{"equation": "BuPO₃H₂ → C₄H₁₀O₃P* + H*, by C–H scission", "doubts": ["Some of these results are doubtful; see the notes after them."], "notes_on_the_results": {"doubts": ["On its path the molecule comes near its periodic image, so the values include that contact.", "Its reaction energy is that of a lower form of the product, to which no way was calculated."]}}]}, "HfO₂": {"cell": "1.19 nm², 105 atoms before the gas, 1×1 k-points and 540 eV", "whole_molecule": {"held_by": "1 bond between its O and the face's Hf and 2 hydrogen bonds between its H and the face's O", "shortest_distances_Å": {"its O to the face's Hf": 2.17, "its H to the face's O": 1.44}, "its_most_stretched_bond": "O–H, by 10%", "bader_charge_of_the_bound_molecule_e": -0.06, "binding_energy_eV": {"r²SCAN+rVV10": -2.2, "rev-vdW-DF2": -1.91, "optB88-vdW": -2.15, "HSE06-D3(BJ)": -2.32, "ωB97M-V": -2.15, "spread": "0.41 eV (19%)"}, "vibrations": "calculated", "desorption": {"log10_prefactor_per_second_at_400_C": 20.7, "log10_rate_constant_per_second": {"r²SCAN+rVV10": [-0.3, 4.4, 7.3], "rev-vdW-DF2": [2.5, 6.5, 9.1], "optB88-vdW": [0.1, 4.7, 7.6], "HSE06-D3(BJ)": [-1.5, 3.4, 6.6], "ωB97M-V": [0.2, 4.8, 7.6], "spread": [4.0, 3.1, 2.5]}}}, "fastest_reaction_by_r²SCAN+rVV10_at_400_C": {"equation": "OH* + BuPO₃H₂ → O₂P(OH)Bu* + H₂O", "doubts": ["Some of these results are doubtful; see the notes after them."], "sort": "condensation of its O–H with the face's O–H group", "lengths_at_its_top_Å": {"O–H, parting": 1.61, "H–O, forming": 0.99, "Hf–O, forming": 2.83}, "vibrations": "calculated and estimated", "log10_prefactor_per_second_at_400_C": 12.7, "notes_on_the_results": {"doubts": ["Another proposed path, which might be lower, came to nothing in DFT.", "One of its bonds parts where no saddle was located, so its saddle is that of another stage."]}}, "other_reactions": [{"equation": "BuPO₃H₂ → PC₄H₁₀O₃* + H*", "notes_on_the_results": {"doubts": ["No barrier was found.", "At 400 °C its product mostly falls back."]}}, {"equation": "BuPO₃H₂ → O₂P(OH)Bu* + H*, by O–H scission", "doubts": ["Some of these results are doubtful; see the notes after them."], "notes_on_the_results": {"doubts": ["At 400 °C its product mostly falls back.", "Another proposed path, which might be lower, came to nothing in DFT."]}}]}}, "inhibitor_layers": {"Ru(0001)": {"form": "a layer of PC₄H₁₀O₃ from BuPO₃H₂, held by O–Ru bonds (BuPO₃H₂ → PC₄H₁₀O₃* + ½ H₂)", "molecules_in_the_cell": 9, "molecules_per_nm2": 5.7, "height_Å": 8.9, "bonds_to_the_face": {"O–Ru": {"mean_Å": 2.16}}, "share_of_the_face_hidden_from_above": 1.0, "widest_opening_from_above_Å": 0.0, "widest_opening_with_one_missing_Å": 2.2, "energy_of_adding_the_first_eV": {"r²SCAN+rVV10": -2.27, "rev-vdW-DF2": -1.89, "optB88-vdW": -2.03, "spread": "0.38 eV (17%)"}, "loss_by_heat": {"equation": "2 PC₄H₁₀O₃* → P₂C₈H₁₈O₅* + H₂O*", "doubts": ["An acid's layer on a metal may also decompose by C–H scission, which wasn't searched, and so may go far sooner than this.", "Some of these results are doubtful; see the notes after them."], "vibrations": "calculated and estimated", "notes_on_the_results": {"doubts": ["By r²SCAN+rVV10 at 400 °C its product mostly falls back, so its rate of crossing is an upper limit on its decomposing by this path.", "Bonds other than its own changed too, and the energies include that.", "In 2 PC₄H₁₀O₃* → P₂C₈H₁₈O₅* + H₂O* nothing was followed to the gas. Its products lie where the path ended, which may be far above their lowest places. So the molecule may decompose nearly as fast as it crosses that top."]}}}, "HfO₂": {"form": "a layer of PC₄H₁₀O₃ from BuPO₃H₂, held by O–Hf bonds, in place of some of the face's OH (BuPO₃H₂ + OH* → PC₄H₁₀O₃* + H₂O)", "doubts": ["Some of these results are doubtful; see the notes after them."], "molecules_in_the_cell": 4, "molecules_per_nm2": 3.3, "height_Å": 5.4, "bonds_to_the_face": {"O–Hf": {"for_each_molecule": 2.0, "mean_Å": 2.19}}, "hydrogen_bonds": {"the face's O–H to its O": {"for_each_molecule": 0.5, "mean_Å": 2.08}, "its O–H to the face's O": {"for_each_molecule": 0.5, "mean_Å": 1.73}}, "share_of_the_face_hidden_from_above": 0.93, "widest_opening_from_above_Å": 1.6, "widest_opening_with_one_missing_Å": 3.3, "face's_protons_left_in_the_cell": {"O–H": 4}, "energy_of_adding_the_first_eV": {"r²SCAN+rVV10": -2.15, "rev-vdW-DF2": -1.81, "optB88-vdW": -2.03, "HSE06-D3(BJ)": -2.25, "ωB97M-V": -2.28, "spread": "0.47 eV (22%)"}, "loss_by_heat": {"equation": "C₄H₁₀O₃P* + H* → BuPO₃H₂", "doubts": ["Some of these results are doubtful; see the notes after them."], "note": "In r²SCAN+rVV10 its top is crossed far faster than this, and the rate is set by the escape of what leaves.", "reaction_energy_with_the_by_product_in_the_gas_eV": {"r²SCAN+rVV10": 4.0, "rev-vdW-DF2": 3.52, "optB88-vdW": 3.91, "HSE06-D3(BJ)": 4.0, "ωB97M-V": 4.18, "spread": "0.66 eV (16%)"}, "vibrations": "calculated and estimated", "notes_on_the_results": {"doubts": ["Its top has no imaginary vibration among the atoms that were moved, so it's very flat, or needs more of the face to move.", "The layer is crowded, in that its weakest molecule gains up to 0.8 eV less than a lone one in r²SCAN+rVV10. Any one molecule's loss can relieve that, so a fast loss may only thin the layer."]}}, "loss_by_H₂": {"equation": "C₄H₁₀O₃P* + H₂ → BuPO₃H₂ + H*", "doubts": ["Some of these results are doubtful; see the notes after them."], "reaction_energy_with_the_by_product_in_the_gas_eV": {"r²SCAN+rVV10": 3.77, "rev-vdW-DF2": 3.45, "optB88-vdW": 3.79, "HSE06-D3(BJ)": 3.72, "ωB97M-V": 3.8, "spread": "0.35 eV (9%)"}, "vibrations": "calculated", "notes_on_the_results": {"doubts": ["The layer is crowded, in that its weakest molecule gains up to 0.8 eV less than a lone one in r²SCAN+rVV10. Any one molecule's loss can relieve that, so a fast loss may only thin the layer."]}}, "notes_on_the_results": {"doubts": ["A proton moved as the first molecule relaxed, so that its energy is that of PC₄H₉O₃, and not quite its equation's.", "Its first molecule's energy is -2.15 eV in r²SCAN+rVV10, where the separate calculation of its reactions on the clean face gave -1.65, at another site or in another pose or cell."]}}}, "precursor_on_a_full_layer": {"Ru(0001)": {"note": "These take the layer as given, though r²SCAN+rVV10 doesn't show it to stay at 550 °C.", "cell": "1.57 nm², with 262 atoms in the slab and its layer, 2×2 k-points and a cutoff of 540 eV", "doubts": ["Some of these results are doubtful; see the notes after them."], "whole_molecule": {"held_by": "the charge that it has traded with the surface, with no bond or hydrogen bond, going by distances", "shortest_distances_Å": {"its O to an inhibitor's H": 2.4}, "height_of_its_Mo_above_the_undisturbed_layer's_highest_heavy_atom_Å": 1.3, "binding_energy_eV": {"r²SCAN+rVV10": -0.83, "optB88-vdW": -0.91}, "vibrations": "estimated", "desorption": {"log10_prefactor_per_second_at_400_C": 16.4, "log10_rate_constant_per_second": {"r²SCAN+rVV10": [8.8, 10.5, 11.6], "rev-vdW-DF2": [11.1, 12.1], "optB88-vdW": [7.9, 9.9, 11.0]}}}, "fastest_reaction_by_r²SCAN+rVV10_at_400_C": {"equation": "MoO₂Cl₂ → MoO₂Cl* + Cl*", "doubts": ["Some of these results are doubtful; see the notes after them."], "sort": "scission of its Mo–Cl bond", "lengths_at_its_top_Å": {"Mo–Cl, parting": 3.03}, "reaction_energy_eV": {"r²SCAN+rVV10": -0.52, "rev-vdW-DF2": -0.29, "optB88-vdW": -0.38, "spread": "0.23 eV (44%)"}, "vibrations": "from the clean face and estimated", "log10_prefactor_per_second_at_400_C": 12.3, "notes_on_the_results": {"doubts": ["By r²SCAN+rVV10 at 400 °C its product mostly falls back, so its rate rests on the assumed further step, and would be higher if that is quicker.", "The search met a form of the layer that lies 0.36 eV below the one that it was given, and its energies count from that.", "The search moved inhibitors by up to 1.6 Å across the face, and the energies include that. No barrier to those moves was calculated, so the layer may block more than this shows.", "Other bonds changed too, or an inhibitor was pushed up, and the energies include that."]}}, "other_reactions": [{"equation": "[C₄H₁₀O₃P]H* + MoO₂Cl₂ → [C₄H₁₀O₃P]MoOCl₂(OH)*, where the inhibitor's group is in square brackets", "doubts": ["Some of these results are doubtful; see the notes after them."], "r²SCAN+rVV10": {"reaction_energy_eV": 0.15}, "notes_on_the_results": {"doubts": ["At 400 °C its product mostly falls back.", "Its saddle wasn't followed down to the reactants and the products.", "Its product has a MoPC₄H₁₁O₅Cl₂ with no bond to the face or the layer. Whether that would stay wasn't calculated.", "Its product's acid group has another O that could also bond to the Mo. That chelate wasn't searched for, and may be lower.", "The search met a form of the layer that lies 0.36 eV below the one that it was given, and its energies count from that.", "The single point of the reaction's top lies 0.08 eV below the run that made its structure, so the two are probably in different electronic states."]}}], "notes_on_the_results": {"doubts": ["The bound precursor is partly or wholly an ion, with no bond to the face or the layer. Such ions repel, so this binding holds only for about one to a cell, and doesn't show that they would fill the sites. No hybrid checked that transfer of charge, which semilocal functionals tend to overstate.", "The search met a form of the layer that lies 0.36 eV below the one that it was given, and its energies count from that."]}}, "HfO₂": {"cell": "1.19 nm², with 169 atoms in the slab and its layer, 1×1 k-points and a cutoff of 540 eV", "doubts": ["Some of these results are doubtful; see the notes after them."], "not_searched": ["The clean face's reaction O–H* + MoO₂Cl₂ → O–MoOCl₂(OH)* wasn't searched here."], "whole_molecule": {"held_by": "bonding of its Mo to an inhibitor's O and hydrogen bonding of its O to an inhibitor's H", "shortest_distances_Å": {"its O to an inhibitor's H": 2.0, "its Mo to an inhibitor's O": 2.16}, "height_of_its_Mo_above_the_undisturbed_layer's_highest_heavy_atom_Å": -1.2, "bader_charge_of_the_bound_molecule_e": -0.13, "binding_energy_eV": {"r²SCAN+rVV10": -0.76, "rev-vdW-DF2": -0.51, "optB88-vdW": -0.77, "HSE06-D3(BJ)": -0.82, "ωB97M-V": -0.84, "spread": "0.33 eV (43%)"}, "vibrations": "estimated", "desorption": {"log10_prefactor_per_second_at_400_C": 17.8, "log10_rate_constant_per_second": {"r²SCAN+rVV10": [11.2, 12.7, "at once"], "rev-vdW-DF2": ["at once", "at once", "at once"], "optB88-vdW": [11.1, 12.6, "at once"], "HSE06-D3(BJ)": [10.7, 12.3, "at once"], "ωB97M-V": [10.5, 12.1, 13.2]}}}, "fastest_reaction_by_r²SCAN+rVV10_at_400_C": {"equation": "[C₄H₉O₃P]H* + MoO₂Cl₂ → [C₄H₉O₃P]MoO₂Cl* + HCl, where the inhibitor's group is in square brackets", "doubts": ["Some of these results are doubtful; see the notes after them."], "sort": "an attack at the inhibitor's own O–H", "lengths_at_its_top_Å": {"O–H, parting": 1.25, "H–Cl, forming": 1.52, "Mo–O, forming": 2.15}, "reaction_energy_with_the_by_product_in_the_gas_eV": {"r²SCAN+rVV10": -0.01, "rev-vdW-DF2": 0.14, "optB88-vdW": -0.05, "HSE06-D3(BJ)": -0.13, "ωB97M-V": -0.23, "spread": "0.37 eV"}, "desorption_barrier_of_the_by_product_eV": {"r²SCAN+rVV10": 0.31, "rev-vdW-DF2": 0.29, "optB88-vdW": 0.34, "HSE06-D3(BJ)": 0.31, "ωB97M-V": 0.26, "spread": "0.08 eV (26%)"}, "vibrations": "calculated and estimated", "log10_prefactor_per_second_at_400_C": 13.3, "notes_on_the_results": {"doubts": ["Its saddle wasn't followed down to the reactants and the products."]}}, "other_reactions": [{"equation": "O–H* + MoO₂Cl₂ → O–MoO₂Cl* + HCl"}, {"equation": "MoO₂Cl₂ → MoO₂Cl* + Cl*", "doubts": ["Some of these results are doubtful; see the notes after them."], "notes_on_the_results": {"doubts": ["At 400 °C its product mostly falls back.", "Its saddle wasn't followed down to the reactants and the products.", "Other bonds changed too, or an inhibitor was pushed up, and the energies include that."]}}], "notes_on_the_results": {"doubts": ["A proton of the surface has already moved in the bound state, from which no path was searched, so a barrier from it is an upper limit, and a rate that waits on it a lower one.", "The search met a form of the layer that lies 0.42 eV below the one that it was given, and its energies count from that.", "Other bonds changed too, or an inhibitor was pushed up, and the energies include that.", "D3's coefficients for Mo switch near these structures, by a step of about 0.13 eV for each such atom, so HSE06-D3(BJ)'s values are less sure."]}}}, "precursor_on_a_layer_with_one_molecule_missing": {"Ru(0001)": {"note": "These take the layer as given, though r²SCAN+rVV10 doesn't show it to stay at 550 °C.", "cell": "1.57 nm², with 244 atoms in the slab and its layer, 2×2 k-points and a cutoff of 540 eV", "not_searched": ["No further reaction was searched, since in the learned potential the precursor reacts freely with the face itself."], "whole_molecule": {"held_by": "bonding of its O to the face's Ru, bonding of its Mo to an inhibitor's O, bonding of its Cl to the face's Ru, bonding of its Mo to the face's Ru and hydrogen bonding of its O to an inhibitor's H", "shortest_distances_Å": {"its Mo to an inhibitor's O": 2.21, "its O to the face's Ru": 1.98}, "height_of_its_Mo_above_the_undisturbed_layer's_highest_heavy_atom_Å": -5.9, "bader_charge_of_the_bound_molecule_e": -0.72, "binding_energy_eV": {"r²SCAN+rVV10": -2.64, "rev-vdW-DF2": -1.94, "optB88-vdW": -2.06, "spread": "0.70 eV (27%)"}, "vibrations": "estimated", "desorption": {"log10_prefactor_per_second_at_400_C": 17.4, "log10_rate_constant_per_second": {"r²SCAN+rVV10": [-7.3, -1.8, 1.7], "rev-vdW-DF2": [-0.5, 3.5, 6.0], "optB88-vdW": [-1.7, 2.6, 5.3], "spread": [6.8, 5.3, 4.3]}}}, "notes_on_the_results": {"doubts": ["The search met a form of the layer that lies 0.59 eV below the one that it was given, and its energies count from that."]}}, "HfO₂": {"cell": "1.19 nm², with 153 atoms in the slab and its layer, 1×1 k-points and a cutoff of 540 eV", "doubts": ["Some of these results are doubtful; see the notes after them."], "not_searched": ["The clean face's reaction O–H* + MoO₂Cl₂ → O–MoOCl₂(OH)* wasn't searched here."], "whole_molecule": {"held_by": "bonding of its Mo to an inhibitor's O, bonding of its Mo to the face's O and hydrogen bonding of its Cl to an inhibitor's H", "shortest_distances_Å": {"its Cl to an inhibitor's H": 2.14, "its Mo to the face's O": 2.49, "its Mo to an inhibitor's O": 2.18}, "bader_charge_of_the_bound_molecule_e": -0.11, "binding_energy_eV": {"r²SCAN+rVV10": -1.1, "rev-vdW-DF2": -0.83, "optB88-vdW": -1.07, "HSE06-D3(BJ)": -1.26, "spread": "0.43 eV (39%)"}, "vibrations": "estimated", "desorption": {"log10_prefactor_per_second_at_400_C": 18.1, "log10_rate_constant_per_second": {"r²SCAN+rVV10": [8.1, 10.4, 11.8], "rev-vdW-DF2": [10.8, 12.4, "at once"], "optB88-vdW": [8.4, 10.6, 12.0], "HSE06-D3(BJ)": [6.6, 9.2, 10.8], "spread": [4.2, 3.2, null]}}}, "fastest_reaction_by_r²SCAN+rVV10_at_400_C": {"equation": "O–H* + MoO₂Cl₂ → O–MoO₂Cl* + HCl", "sort": "exchange of its Cl with the face's O–H", "lengths_at_its_top_Å": {"O–H, parting": 1.49, "H–Cl, forming": 1.4, "Mo–O, forming": 2.02}, "reaction_energy_with_the_by_product_in_the_gas_eV": {"r²SCAN+rVV10": -0.47, "rev-vdW-DF2": -0.29, "optB88-vdW": -0.45, "HSE06-D3(BJ)": -0.63, "spread": "0.34 eV (72%)"}, "desorption_barrier_of_the_by_product_eV": "The products lie under 0.1 eV higher apart than where the path ended, which may be a strained state.", "vibrations": "calculated and from the clean face and estimated", "log10_prefactor_per_second_at_400_C": 13.2}, "other_reactions": [{"equation": "MoO₂Cl₂ → MoO₂Cl* + Cl*", "r²SCAN+rVV10": {"reaction_energy_eV": -1.14}, "notes_on_the_results": {"doubts": ["At 400 °C its product mostly falls back."]}}, {"equation": "[C₄H₉O₃P]H* + MoO₂Cl₂ → [C₄H₉O₃P]MoOCl₂(OH)*, where the inhibitor's group is in square brackets", "r²SCAN+rVV10": {"reaction_energy_eV": -0.92}, "notes_on_the_results": {"doubts": ["At 400 °C its product mostly falls back."]}}], "notes_on_the_results": {"doubts": ["D3's coefficients for Mo switch near these structures, by a step of about 0.11 eV for each such atom, so HSE06-D3(BJ)'s values are less sure."]}}}, "comparison": {"about": "These are calculated steps on ideal slabs, and no forecast of whether or where a film grows, even where the methods agree. A rule that we built on such steps called 22 of 50 published cases of selective deposition rightly (44%), where always saying “no selectivity” gets 25. What follows comes from the same states as the rates above. The precursor's uptake is how often an empty site gains it for at least a second. Where the bound molecule stays that long, every collision is assumed to count, less any that a calculated saddle before that state turns back. Otherwise it's the collisions times the chance of its likeliest reaction that leaves its central atom there. It has a range where a product can fall back or carry that atom off, or where the whole molecule, if it ignored its neighbours, would fill most sites but leaves within a second, as the further step that uses that state up takes a second or no time. Where r²SCAN+rVV10 has a by-product leave within that second, its calculated exit is the further step, and gives no range. By our own criterion the inhibitor stays where a lone molecule takes the layer's form within 100 s at 100 Pa, and then can't return to the gas within a second. A form that loses an H to a metal, or an acidic one to a bare metallic nitride's N or a metal's adsorbed O (whose hop to the metal is assumed), stays instead unless it's over 0.2 eV uphill in free energy, with that H adsorbed or gone as H₂ at 0.1 Pa, and always where we lack the H's energy. The layer is then taken to be complete, unless heat removes one of its molecules, or takes one over the top of a scission on a metal (other than a β hydrogen's), within a second, which may only thin it, and the precursor then has no rate. Nor has it where a form that wouldn't last crosses such a top, or loses one of two fragments other than H, sooner than it returns to the gas. Otherwise, where no form stays the surface is taken to be clean, though a few molecules may still break there, and where only another form does, whose layer wasn't calculated, the precursor has no rate. A layer is full by our own cut-off on what a further molecule gains, and a missing molecule's site is as it was before the inhibitor came. Further bonds, cross-links and reactions of a molecule's leftover ligands are left out, and only a few sorts of loss were searched. A form that has given off a by-product is assumed not to return, though on a hydroxylated oxide it might, by taking a neighbouring OH's proton.", "the_inhibitor's_fate": {"Ru(0001)": {"note": "These leave out a possible way of decomposing, which wasn't searched.", "rev-vdW-DF2": ["stays", "thins or decomposes", "thins or decomposes"], "optB88-vdW": ["stays", "thins or decomposes", "thins or decomposes"]}, "HfO₂": {"r²SCAN+rVV10": ["stays", "stays", "stays"], "rev-vdW-DF2": ["stays", "stays", "stays"], "optB88-vdW": ["stays", "stays", "stays"], "HSE06-D3(BJ)": ["stays", "stays", "stays"], "ωB97M-V": ["stays", "stays", "stays"]}}, "log10_of_the_precursor's_uptake_on_Ru(0001)_over_that_on_HfO₂": {"without the inhibitor": {"r²SCAN+rVV10": [0.0, 0.0, 0.0], "rev-vdW-DF2": [0.0, 0.0, 0.1], "optB88-vdW": [0.0, 0.0, 0.0], "spread": [0.0, 0.0, 0.1]}}, "at_400_C": {"without the inhibitor": "By r²SCAN+rVV10, on Ru(0001) the precursor binds by 3.7 eV and stays, and is assumed to be taken up at every collision, which is an upper limit, as any barrier on its way in is left out. On Ru(0001) its bound state already has a bond far longer than in the gas, and so is partly reacted. On HfO₂ the precursor is taken up by reacting (O–H* + MoO₂Cl₂ → O–MoO₂Cl* + HCl), at very roughly 10^4 s⁻¹. On HfO₂ the top is approximate, so the rate is rough. Its calculated uptake is within tenfold on the two by all 3 methods. It's over 1 s⁻¹ on both by all 3 methods."}}}